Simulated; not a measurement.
{"material": "amorphous Ga₁₂Se₅₃S₃₅", "family": "infrared chalcogenide glasses", "design": {"base": "Se", "second": "S", "second_percent": 35, "third": "Ga", "third_percent": 12, "fourth": null, "fourth_percent": 0}, "nominal_atomic_percent": {"Ga": 12.0, "S": 35.0, "Se": 53.0}, "method": "One cell of this glass. A learned potential (a NEP) made a melt of about 100 atoms at 1400 K. The DFT code then cooled it on r²SCAN+rVV10's own forces, from 1200 to 300 K at 14 K/ps under 0.3 GPa, at Γ, with large-core PAW datasets, a cutoff of 300 eV, a smearing of 0.15 eV, steps of 7 fs and a loose convergence of the electrons. It then relaxed the atoms and the volume at 0 K, with its usual datasets. One cell's values scatter about the glass's. The load was chosen to bring six trial glasses near their measured densities when a learned potential cooled them. So fast a quench leaves more disorder than a real glass has, and the composition may really crystallise or unmix. The DFT code calculated the cells in r²SCAN+rVV10 at Γ, without spin. A cell counts as relaxed if no force is over 0.15 eV/Å. A learned potential proposes how the ions follow a strain or a field, and directions in which it slides are pinned. That can leave one cell's modulus a fifth too high. The moduli are Voigt's averages, an upper bound. Neighbours are counted within 0.4 Å of the sum of their covalent radii but not across four-membered rings, and their means are over the atoms. The mean bond length averages each kind of bond's median. The formation energy is from the elements' crystals, in the same build and at the same cutoff but on their own k-meshes, with no correction. The electrons' responses are plain r²SCAN's. ε∞ and the Born charges are by perturbation theory, on a shifted 2×2×2 mesh. The spectrum is the DFT code's, of independent electrons on a 2×2×2 mesh, with the empty bands raised by HSE06's shift. Tauc's line is fitted where α is 100,000 to 400,000 per cm. The index is at 1550 nm, from that spectrum alone. The index leaves out the defects' absorption, below the Tauc gap or under 0.25 eV in r²SCAN. From that cut up to the foot of the range of Tauc's fit, or to 0.2 eV above the cut if that is higher, ε₂ is capped by a curve of Tauc's form, (1 − cut/E)², which is scaled to meet the spectrum there, so that ε₂ falls to zero with no step. That shape is a choice. The cut, and the share of ε₂ that the cap keeps, are the whole glass's. A nearly gapless cell's index can be a fifth from the others'.", "check_against_measurements": "None of these values has been checked against measurements.", "atoms_in_the_cell": {"Ga": 12, "S": 35, "Se": 53}, "density_g_per_cm3": 3.608, "youngs_modulus_gpa": null, "mean_coordination": 2.36, "mean_bond_length_angstrom": 2.309, "formation_energy_ev_per_atom": -0.105, "static_dielectric_constant": 7.95, "refractive_index": 2.431, "tauc_gap_ev": null, "bulk_modulus_gpa": null, "shear_modulus_gpa": null, "electronic_dielectric_constant": 6.109, "hse06_gap_between_levels_at_gamma_ev": 2.085, "failures": [], "structure_relaxed_by_dft": {"cubic_cell_side_angstrom": 14.141, "positions_angstrom": {"Ga": [[5.695, 12.989, 1.609], [1.502, 3.47, 12.373], [2.864, 1.492, 9.688], [5.308, 13.449, 4.566], [2.1, 11.833, 7.751], [4.476, 0.843, 7.201], [2.07, 0.393, 13.339], [4.079, 8.294, 7.79], [14.018, 0.617, 10.894], [3.25, 1.311, 3.273], [5.118, 10.945, 9.361], [7.254, 12.494, 7.906]], "S": [[1.379, 6.674, 11.229], [3.47, 13.499, 8.738], [10.337, 0.565, 6.9], [13.76, 7.357, 1.842], [13.757, 7.507, 11.68], [8.865, 13.51, 2.621], [9.701, 1.788, 10.726], [9.345, 6.81, 8.484], [9.952, 5.899, 13.456], [10.169, 10.755, 11.107], [8.745, 5.981, 11.9], [10.922, 12.94, 13.212], [5.414, 7.179, 9.343], [6.939, 3.822, 4.82], [2.645, 8.311, 3.477], [2.377, 10.626, 5.833], [7.842, 13.177, 0.89], [8.573, 10.344, 3.153], [7.242, 2.788, 14.127], [12.538, 0.245, 2.224], [4.251, 8.044, 12.364], [9.297, 11.614, 7.88], [5.419, 0.879, 2.768], [12.793, 6.414, 6.87], [5.456, 11.207, 7.02], [13.976, 11.893, 7.579], [10.752, 4.954, 4.375], [7.115, 1.341, 12.688], [0.715, 1.839, 9.246], [1.054, 4.732, 10.534], [1.811, 0.32, 1.599], [10.354, 9.591, 12.736], [7.697, 2.198, 10.912], [5.743, 9.232, 6.488], [11.271, 4.874, 2.379]], "Se": [[13.517, 11.253, 3.769], [1.364, 12.89, 11.593], [6.611, 8.926, 9.86], [7.317, 4.015, 8.118], [11.949, 13.832, 9.96], [2.928, 9.959, 9.274], [0.073, 7.702, 7.995], [10.203, 7.066, 10.455], [12.571, 13.376, 4.19], [13.003, 11.565, 9.463], [13.99, 11.638, 13.074], [13.982, 1.745, 13.012], [7.758, 9.447, 1.301], [9.478, 6.714, 4.716], [1.926, 4.642, 0.267], [12.297, 0.815, 7.85], [7.414, 5.768, 1.674], [13.584, 3.059, 5.67], [4.27, 4.911, 0.152], [11.245, 11.06, 0.173], [10.928, 3.668, 10.858], [1.702, 11.59, 3.992], [6.191, 7.822, 1.8], [6.097, 9.119, 12.326], [2.937, 10.994, 0.924], [6.729, 0.236, 6.395], [12.965, 4.306, 7.537], [1.51, 10.018, 13.514], [11.538, 4.142, 13.002], [4.159, 12.695, 13.843], [0.109, 1.604, 2.289], [10.855, 8.547, 5.166], [3.466, 1.941, 12.043], [3.085, 0.047, 5.363], [3.618, 6.647, 4.57], [4.729, 5.848, 12.224], [4.268, 2.864, 8.359], [5.98, 4.433, 2.976], [9.073, 12.482, 12.019], [5.376, 11.431, 3.387], [8.767, 1.59, 3.046], [6.301, 5.275, 6.454], [2.693, 6.691, 6.726], [9.568, 4.684, 7.853], [9.231, 2.597, 1.01], [10.179, 12.625, 6.12], [10.692, 9.71, 3.125], [0.462, 8.094, 3.74], [6.535, 12.622, 10.215], [12.954, 8.572, 9.752], [1.822, 3.239, 5.875], [2.594, 3.56, 3.697], [13.441, 5.181, 2.117]]}}, "notes_on_the_results": {"why_null": "Values of tauc_gap_ev that aren't known to be sound are left out. Values of youngs_modulus_gpa, bulk_modulus_gpa and shear_modulus_gpa that aren't known to be sound are left out."}, "run_times": ["melt and quench on a learned NEP in LAMMPS, and an anneal on PET-MAD-S 1.6, of which only 4 hot melts are used here, 6 runs (100 atoms): 1,373 to 1,753 s each on 4 vCPUs (AMD EPYC).", "r²SCAN+rVV10 dynamics in the DFT code, for one of a quench's four stages, 16 runs (100 atoms): 238 to 451 s each on one H100.", "r²SCAN+rVV10 relaxation, 4 runs (100 atoms): 344 to 388 s each on 8 vCPUs (Intel Xeon).", "r²SCAN optical spectrum and HSE06 levels in the DFT code, 4 runs (100 atoms): 153 to 205 s each on 16 vCPUs (AMD EPYC, Intel Xeon).", "r²SCAN+rVV10 elastic constants in the DFT code, with the ions' moves proposed by the learned potential PET-MAD-S 1.6, 4 runs (100 atoms): 183 to 320 s each on 16 vCPUs (AMD EPYC, Intel Xeon).", "r²SCAN response to a field in the DFT code, 2 runs (100 atoms): 18 to 24 s each on one H100.", "r²SCAN+rVV10 force constants in the DFT code, along moves proposed by the learned potential PET-MAD-S 1.6, 2 runs (100 atoms): 155 to 174 s each on 16 vCPUs (AMD EPYC)."]}